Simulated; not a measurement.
{"formula": "C14H15BrO", "space_group": "P2_1", "property": "electric field gradients and quadrupole couplings", "method": {"name": "r²SCAN+rVV10", "program": "dft", "known_error": "In our tests on 74 crystals, 83 quadrupole couplings of various elements lay typically 10% from the measured ones, and within 25% four times in five, though small ones can be far off."}, "notes": ["The gradients are for atoms at rest. Vzz is the tensor's principal value of largest size. A coupling is the size of eQVzz/h, for the isotope's tabulated quadrupole moment Q (Stone, IAEA, INDC(NDS)-0833, 2021). A site's number counts its element's sites in the structure's order.", "Our tests had no ²H. Where water or a CH₃, NH₃ or NH₄ group turns, a measured coupling is an average, and can be far smaller.", "The remaining notes are on the crystal's structure and ground state.", "In a crystal of molecules, the gap in r²SCAN+rVV10 was typically 35 to 45% narrower than by G₀W₀ in our tests."], "caution": "Some of these results are doubtful; see the notes after them.", "structure": {"cell": {"a": 6.111, "b": 7.554, "c": 12.719, "beta": 98.12}, "sites": [["C", "2a", 0.0012, 0, 0.3976], ["C", "2a", 0.0534, 0.0098, 0.5076], ["C", "2a", 0.1006, 0.918, 0.2143], ["C", "2a", 0.1404, 0.254, 0.1865], ["C", "2a", 0.1494, 0.423, 0.8255], ["C", "2a", 0.1491, 0.9282, 0.335], ["C", "2a", 0.1862, 0.7434, 0.1796], ["C", "2a", 0.2255, 0.0704, 0.1658], ["C", "2a", 0.2252, 0.0413, 0.0471], ["C", "2a", 0.2556, 0.945, 0.5556], ["C", "2a", 0.2918, 0.7207, 0.0949], ["C", "2a", 0.3193, 0.866, 0.0221], ["C", "2a", 0.3531, 0.8672, 0.3861], ["C", "2a", 0.4074, 0.8736, 0.4958], ["H", "2a", 0.063, 0.5671, 0.4452], ["H", "2a", 0.0297, 0.7727, 0.8512], ["H", "2a", 0.0561, 0.0471, 0.0046], ["H", "2a", 0.1579, 0.5503, 0.6385], ["H", "2a", 0.1462, 0.2801, 0.2713], ["H", "2a", 0.1555, 0.6289, 0.2274], ["H", "2a", 0.1806, 0.4065, 0.9115], ["H", "2a", 0.2225, 0.5487, 0.8066], ["H", "2a", 0.2338, 0.3155, 0.7901], ["H", "2a", 0.2444, 0.3516, 0.1543], ["H", "2a", 0.3188, 0.1456, 0.0143], ["H", "2a", 0.3539, 0.5917, 0.0753], ["H", "2a", 0.3979, 0.062, 0.2039], ["H", "2a", 0.4719, 0.8109, 0.3395], ["H", "2a", 0.4354, 0.3225, 0.4661], ["O", "2a", 0.4073, 0.8431, 0.9419], ["Br", "2a", 0.3245, 0.9482, 0.706]], "relaxed_in": "r²SCAN+rVV10", "starting_structure": "a measured one from the Crystallography Open Database"}, "values": {"sites": {"C1": {"Vzz_1e21_V_per_m2": 2.86, "asymmetry": 0.04}, "C2": {"Vzz_1e21_V_per_m2": 2.58, "asymmetry": 0.18}, "C3": {"Vzz_1e21_V_per_m2": 0.41, "asymmetry": 0.95}, "C4": {"Vzz_1e21_V_per_m2": 0.59, "asymmetry": 0.52}, "C5": {"Vzz_1e21_V_per_m2": 1.0, "asymmetry": 0.07}, "C6": {"Vzz_1e21_V_per_m2": 2.68, "asymmetry": 0.34}, "C7": {"Vzz_1e21_V_per_m2": 4.36, "asymmetry": 0.33}, "C8": {"Vzz_1e21_V_per_m2": 0.78, "asymmetry": 0.85}, "C9": {"Vzz_1e21_V_per_m2": -0.69, "asymmetry": 0.1}, "C10": {"Vzz_1e21_V_per_m2": -3.4, "asymmetry": 0.58}, "C11": {"Vzz_1e21_V_per_m2": 2.49, "asymmetry": 0.47}, "C12": {"Vzz_1e21_V_per_m2": 5.18, "asymmetry": 0.24}, "C13": {"Vzz_1e21_V_per_m2": 2.82, "asymmetry": 0.09}, "C14": {"Vzz_1e21_V_per_m2": 2.56, "asymmetry": 0.2}, "H1": {"Vzz_1e21_V_per_m2": 2.86, "asymmetry": 0.07, "isotope": "2H", "quadrupole_coupling_size_MHz": 0.198, "highest_NQR_line_MHz": 0.152}, "H2": {"Vzz_1e21_V_per_m2": 2.78, "asymmetry": 0.02, "isotope": "2H", "quadrupole_coupling_size_MHz": 0.192, "highest_NQR_line_MHz": 0.145}, "H3": {"Vzz_1e21_V_per_m2": 2.7, "asymmetry": 0.02, "isotope": "2H", "quadrupole_coupling_size_MHz": 0.186, "highest_NQR_line_MHz": 0.141}, "H4": {"Vzz_1e21_V_per_m2": 2.87, "asymmetry": 0.07, "isotope": "2H", "quadrupole_coupling_size_MHz": 0.199, "highest_NQR_line_MHz": 0.152}, "H5": {"Vzz_1e21_V_per_m2": 2.81, "asymmetry": 0.03, "isotope": "2H", "quadrupole_coupling_size_MHz": 0.194, "highest_NQR_line_MHz": 0.147}, "H6": {"Vzz_1e21_V_per_m2": 2.77, "asymmetry": 0.04, "isotope": "2H", "quadrupole_coupling_size_MHz": 0.191, "highest_NQR_line_MHz": 0.145}, "H7": {"Vzz_1e21_V_per_m2": 2.81, "asymmetry": 0.03, "isotope": "2H", "quadrupole_coupling_size_MHz": 0.194, "highest_NQR_line_MHz": 0.147}, "H8": {"Vzz_1e21_V_per_m2": 2.77, "asymmetry": 0.02, "isotope": "2H", "quadrupole_coupling_size_MHz": 0.191, "highest_NQR_line_MHz": 0.145}, "H9": {"Vzz_1e21_V_per_m2": 2.77, "asymmetry": 0.03, "isotope": "2H", "quadrupole_coupling_size_MHz": 0.191, "highest_NQR_line_MHz": 0.145}, "H10": {"Vzz_1e21_V_per_m2": 2.82, "asymmetry": 0.02, "isotope": "2H", "quadrupole_coupling_size_MHz": 0.195, "highest_NQR_line_MHz": 0.148}, "H11": {"Vzz_1e21_V_per_m2": 2.71, "asymmetry": 0.04, "isotope": "2H", "quadrupole_coupling_size_MHz": 0.187, "highest_NQR_line_MHz": 0.143}, "H12": {"Vzz_1e21_V_per_m2": 2.75, "asymmetry": 0.07, "isotope": "2H", "quadrupole_coupling_size_MHz": 0.19, "highest_NQR_line_MHz": 0.146}, "H13": {"Vzz_1e21_V_per_m2": 2.65, "asymmetry": 0.01, "isotope": "2H", "quadrupole_coupling_size_MHz": 0.183, "highest_NQR_line_MHz": 0.138}, "H14": {"Vzz_1e21_V_per_m2": 2.82, "asymmetry": 0.07, "isotope": "2H", "quadrupole_coupling_size_MHz": 0.195, "highest_NQR_line_MHz": 0.15}, "H15": {"Vzz_1e21_V_per_m2": 2.87, "asymmetry": 0.07, "isotope": "2H", "quadrupole_coupling_size_MHz": 0.198, "highest_NQR_line_MHz": 0.152}, "O": {"Vzz_1e21_V_per_m2": -17.8, "asymmetry": 0.22, "isotope": "17O", "quadrupole_coupling_size_MHz": 11.0, "highest_NQR_line_MHz": 3.27}, "Br": {"Vzz_1e21_V_per_m2": 73.9, "asymmetry": 0.1, "Vzz_axis": "towards a neighbouring C", "isotope": "79Br", "quadrupole_coupling_size_MHz": 552, "highest_NQR_line_MHz": 276}}}, "ground_state": {"method": "r²SCAN+rVV10", "program": "dft", "energy_above_hull_meV_per_atom": 161, "magnetic_order": "none"}, "notes_on_the_results": {"notes": ["Among the atoms of Br, Vzz lies along 2 different directions.", "By Löwdin's projections, Br's p orbital along the axis of Vzz holds 1.19 electrons, and the two across it 1.94 each on average. These counts move charge from anions to cations, so they compare only between sites with like neighbours, and to about 0.03 electron. In our tests such counts followed large changes of a gradient, but not always those of about 10%.", "Where the asymmetry is near 1, Vzz's sign and axis say little.", "The remaining notes are on the crystal's structure and ground state.", "Its volume ends 5% smaller than in the measured structure from which it began. The calculation leaves out thermal and zero-point expansion."]}, "run_times": {"this_property": ["r²SCAN+rVV10 single point with electric field gradients (62 atoms, 72 k-points): 19 s on 16 vCPUs (AMD EPYC).", "r²SCAN+rVV10 single point (62 atoms, 72 k-points): 35 s on 16 vCPUs (AMD EPYC).", "Together these used 14 vCPU-minutes."]}}